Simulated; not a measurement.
{"formula": "La2Rh3PtGe4", "space_group": "P-4m2", "property": "electric field gradients and quadrupole couplings", "method": {"name": "r²SCAN", "program": "dft", "known_error": "These runs use's own PAW data, which differ from the ground state's."}, "notes": ["The gradients are for atoms at rest. Vzz is the tensor's principal value of largest size. A coupling is the size of eQVzz/h, for the isotope's tabulated quadrupole moment Q (Stone, IAEA, INDC(NDS)-0833, 2021). A site's number counts its element's sites in the structure's order.", "Spin–orbit coupling is left out, which can move the gradients at and beside Pt. In our tests it moved some heavy elements' by next to nothing, and Bi's in Bi₂Se₃ by over half.", "We haven't compared a gradient at Pt with measurement, so the known error doesn't cover it."], "caution": "Some of these results are doubtful; see the notes after them.", "values": {"sites": {"La": {"Vzz_1e21_V_per_m2": 3.85, "asymmetry": 0.05, "isotope": "139La", "quadrupole_coupling_size_MHz": 19.2, "highest_NQR_line_MHz": 4.11}, "Rh1": {"Vzz_1e21_V_per_m2": -1.86, "asymmetry": 0.0}, "Rh2": {"Vzz_1e21_V_per_m2": -2.3, "asymmetry": 0.23}, "Pt": {"Vzz_1e21_V_per_m2": 1.06, "asymmetry": 0.0, "Vzz_axis": "along c"}, "Ge1": {"Vzz_1e21_V_per_m2": -7.99, "asymmetry": 0.0, "isotope": "73Ge", "quadrupole_coupling_size_MHz": 37.9, "highest_NQR_line_MHz": 6.31}, "Ge2": {"Vzz_1e21_V_per_m2": -8.02, "asymmetry": 0.0, "isotope": "73Ge", "quadrupole_coupling_size_MHz": 38.0, "highest_NQR_line_MHz": 6.34}, "Ge3": {"Vzz_1e21_V_per_m2": -4.64, "asymmetry": 0.34, "isotope": "73Ge", "quadrupole_coupling_size_MHz": 22.0, "highest_NQR_line_MHz": 3.63}}}, "structure": {"cell": {"a": 4.279, "c": 10.245}, "sites": [["La", "2g", 0, 0.5, 0.2596], ["Rh", "1a", 0, 0, 0], ["Rh", "2g", 0, 0.5, 0.6253], ["Pt", "1b", 0.5, 0.5, 0], ["Ge", "1c", 0.5, 0.5, 0.5], ["Ge", "1d", 0, 0, 0.5], ["Ge", "2g", 0, 0.5, 0.8655]], "relaxed_in": "r²SCAN", "starting_structure": "a calculated one from the Alexandria database"}, "ground_state": {"method": "r²SCAN", "program": "dft", "energy_above_hull_meV_per_atom": 52, "magnetic_order": "none"}, "notes_on_the_results": {"notes": ["By Löwdin's projections in the DFT code, Pt's d orbitals hold 8.94 electrons, and dxy + dx²−y² − (dxz + dyz)/2 − dz² is −0.07, with z along the axis of Vzz. These counts move charge from anions to cations, so they compare only between sites with like neighbours, and to about 0.03 electron. A positive imbalance makes Vzz more positive, but uneven p orbitals, which aren't counted, often outweigh it.", "The gradient at Pt is what is left of large parts that cancel.", "At La, Rh1, Rh2, Ge1, Ge2 and Ge3, a coarser mesh of k-points may change the gradient by up to a quarter, or by 0.04 × 10²¹ V/m² where it is small."]}, "run_times": {"this_property": ["r²SCAN single point with electric field gradients (10 atoms, 2,250 k-points): 4.3 min on 4 vCPUs (Intel Xeon).", "r²SCAN single point with electric field gradients on a coarser k-mesh as a check (10 atoms, 968 k-points): 96 s on 4 vCPUs (Intel Xeon).", "r²SCAN single point (10 atoms, 486 k-points): 52 s on 4 vCPUs (AMD EPYC).", "Together these used 27 vCPU-minutes."]}}